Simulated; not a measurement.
{"subject": "A step of wet etching: the Si–O bond of Si(OH)₃–OSi(OH)₃, attacked in water by HF₂⁻ with NH₄⁺, with 3 further water molecules", "context": "The cluster is a free molecule that stands for one site of SiO₂, with no lattice to hold it. The etchant is met in buffered HF. Clusters and etchants are crossed systematically, so this needn't be a workable etch, and one step's rate isn't a film's etch rate.", "cluster_smiles": "O[Si](O)(O)[O:2][Si:1](O)(O)O", "etchant_smiles": "[F-:3].F.[NH4+]", "numbered_atoms": "1 is the centre, 2 leaves it, and 3 or an atom like it attacks. Protons on N, O, S and halogens are free to move, so the names are of the starting forms.", "total_charge": 0, "method": {"search": "A learned potential (OrbMol-v2), with a correction for the solvent that we fitted to DFT, searched at random for the complexes, intermediates and saddles, with protons passing directly or by way of the other molecules. It kept only paths on which the named etchant breaks the named bond, though a water may bind the centre too, and which leave the cluster's other bonds whole. So an attack by another of the molecules, on another bond or on a capping group may be faster. Most of that search ran on a quicker network that we taught to copy the potential, which then refined the lowest. All structures are closed shells, so no path by way of radicals, or of the solid's own electrons and holes, was searched.", "structures_and_vibrations": "B3LYP-D4 in PySCF, in a C-PCM continuum of water with SMD's radii (but at least 2 Å for metals), then converged the lowest candidates, followed each saddle downhill to both its ends by relaxations in short steps, and gave the vibrations, by differences of its forces. Its basis is def2-SVP on H to F, and def2-TZVP on heavier atoms without the main groups' f functions, with diffuse functions on N, chalcogens and halogens. Every structure, vibration and energy here is from DFT or beyond. ", "energies": "Final energies are single points by PySCF, in the def2-TZVPD basis with density fitting, in SMD's continuum of water at 25 °C, with SMD18's radii for Br and I and at least 2 Å for each metal. Elements past Kr have def2's scalar-relativistic core potentials, and there is no other relativity, no spin–orbit coupling and no counterpoise correction. The second continuum is C-PCM, with 1.2 times the van der Waals radii (1.32 Å for H, and at least 2.4 Å for metals) and no surface tensions. The values in a vacuum are on the same structures. There most ions with two or more negative charges don't bind their last electrons, which only the basis holds in. CCSD(T) is a composite estimate of its basis limit in a vacuum, with ωB97M-V's solvation energy added: Hartree–Fock in quadruple zeta, MP2's correlation extrapolated from triple and quadruple zeta (both by PySCF), and Psi4's DLPNO-CCSD(T) less its local MP2 in triple zeta, with its normal cut-offs, but for a tight one on pairs and looser ones on triples. The bases are jun-cc-pV(n+d)Z for H, B to F and Al to Cl, cc-pwCVnZ for the d block, and aug-cc-pwCVnZ less its highest diffuse shell for the heavier p block, with core potentials from Cu on. The d block's outer cores and the heavier p block's d shells are correlated, and other cores are frozen. On 14 small reactions of ours, the local approximation was 0.014 eV (0.6% of their mean size) from canonical CCSD(T) on average, and at most 0.04 eV (3%), and bound every complex a little too weakly.", "charges_and_bond_orders": "Charges, Wiberg's bond orders (both in intrinsic atomic orbitals) and frontier levels are ωB97M-V's in SMD. Atoms are numbered by their lines in that point's own structure, and angles are in degrees.", "free_energies": "A free energy adds to each method's energy the zero-point and thermal terms of a rigid rotor and harmonic oscillator, with Grimme's free-rotor entropy for soft modes, at 1 mol/L. Each state is the lowest arrangement that was found for it, with no symmetry number or entropy of conformers, so values are for one bond. Changes of conformer and of hydrogen bonds, the moves of protons away from an intermediate's centre or within the reactants' and products' complexes, and a metal's uptake of water are all taken to be fast.", "barriers_and_rates": "The barrier is the largest rise in free energy along the path, from the separate reactants, their complex, or any intermediate that is reached before that rise's top. B3LYP-D4, with estimated thermal terms, judges which minima off the path are so reached. But where such a minimum seemed deep enough to raise the barrier, and its way in lay within about 30 kJ/mol of that top, ωB97M-V at 25 °C settles it for all methods. Every method's barrier is along the path that is lowest by ωB97M-V, which needn't be its own lowest. Rates are Eyring's, with no tunnelling or recrossing. The continuum is that of pure water at 25 °C at every temperature, which is a rough stand-in for a hot or concentrated bath, and its own entropy is counted in the energy. Bringing molecules together costs a gas's entropy here, so a barrier from the separate reactants probably grows too fast with temperature, by roughly 15 kJ/mol in 100 K, and these rates give no reliable activation energy."}, "known_errors": "These calculations missed their check against measurements, in every method. On 31 measured rates of molecules in water, ωB97M-V's barriers are 13 kJ/mol (17%) off on average, which is over a hundredfold in rate. It orders 49 of 53 clearly different pairs of molecules' rates rightly, but its differences are about as far off as the measured ones are large. Against 19 etch rates of Si, Ge and their compounds, each taken as one site's barrier, it's 27 kJ/mol (30%) off, and orders only 16 of 21 clear pairs rightly, so it doesn't predict selectivities. Its 22 activation energies are 30 kJ/mol (51%) too low on average. No molecule tested an oxidation, fluoride's attack on Si, or any bond of Si or Ge but Si–O, and nothing tested HfO₂, ZrO₂, a low-k film or any III–V compound but AlN. For Si–O bonds, ωB97M-V's barriers are 13 kJ/mol (19%) too high on average for four methylsiloxanes with H₃O⁺ and OH⁻, but 30 (30%) too low against six etch rates of silica. In our own tests, three new searches in place of the one, with an earlier and less thorough way of following them up, moved 102 barriers by 4 kJ/mol (6%) on average, 13 of them by over 10, and by at most 26. Converging and vibrating the structures again in a triple-zeta basis on every atom moved 21 smaller cases' barriers by 1.2 kJ/mol (1.4%) on average, and by at most 4. The forces leave out the grid's response. Adding it, on a finer grid, moved 34 structures' free energies by 0.3 kJ/mol on average (0.4% of a typical barrier), and by at most 3.", "separate_reactants": {"about": "The zero of every level is the cluster alone at 1 mol/L, and the etchant together with its waters at 1 mol/L, each in the continuum. That leaves out the coming together of HF₂⁻ and NH₄⁺ from a dilute bath, whose free energy is +11 kJ/mol by ωB97M-V at 1 mol/L, from three waters round each.", "cluster": {"centre": "Si6", "centre's_charge": 1.98, "centre's_neighbours": [{"atoms": "Si6–O5", "group": "O(Si), which leaves", "length_ang": 1.624, "bond_order": 0.7, "charge": -1.03, "hydrogen_bonds_accepted": 0}, {"atoms": "Si6–O7", "group": "OH", "length_ang": 1.631, "bond_order": 0.75, "charge": -0.92, "hydrogen_bonds_accepted": 0, "angle_from_the_leaving_atom": 113}, {"atoms": "Si6–O8", "group": "OH", "length_ang": 1.633, "bond_order": 0.75, "charge": -0.92, "hydrogen_bonds_accepted": 0, "angle_from_the_leaving_atom": 106}, {"atoms": "Si6–O9", "group": "OH", "length_ang": 1.634, "bond_order": 0.76, "charge": -0.92, "hydrogen_bonds_accepted": 0, "angle_from_the_leaving_atom": 110}], "highest_filled_eV": -11.518, "lowest_empty_eV": 0.468}, "etchant_with_its_waters": {"molecules": "HF₂⁻ + NH₄⁺ + 3 H₂O", "highest_filled_eV": -11.541}}, "mechanism": "associative: the centre takes a new group, and the bond breaks afterwards", "lowest_path_found": [{"point": "the reactants' complex", "molecules": "Si₂H₆O₇ + HF₂⁻ + NH₄⁺ + 3 H₂O", "free_energy_at_25_C_kJ_per_mol": {"ωB97M-V": -1.3, "PBE0-D3(BJ)": -9.4, "r²SCAN-D4": -11.8, "LC-ωPBE-D3(BJ)": 0.2, "ωB97M-V in C-PCM": -3.6}, "energy_without_thermal_terms_by_ωB97M-V_kJ_per_mol": -71.7, "centre": "Si6", "centre's_charge": 1.96, "centre's_neighbours": [{"atoms": "Si6–O5", "group": "O(Si), which leaves", "length_ang": 1.621, "bond_order": 0.71, "charge": -1.03, "hydrogen_bonds_accepted": 0}, {"atoms": "Si6–O7", "group": "OH", "length_ang": 1.629, "bond_order": 0.78, "charge": -0.93, "hydrogen_bonds_accepted": 0, "angle_from_the_leaving_atom": 112}, {"atoms": "Si6–O8", "group": "OH", "length_ang": 1.632, "bond_order": 0.76, "charge": -0.91, "hydrogen_bonds_accepted": 0, "angle_from_the_leaving_atom": 105}, {"atoms": "Si6–O9", "group": "OH", "length_ang": 1.64, "bond_order": 0.73, "charge": -0.9, "hydrogen_bonds_accepted": 1, "angle_from_the_leaving_atom": 109}]}, {"point": "saddle 1", "what": "Between the two ends of its descents, Si6–F10 forms.", "unstable_mode_per_cm": "146i", "that_mode_mostly_changes": ["Si6–F10"], "free_energy_at_25_C_kJ_per_mol": {"ωB97M-V": 35.0, "PBE0-D3(BJ)": 36.0, "r²SCAN-D4": 33.2, "LC-ωPBE-D3(BJ)": 39.5, "ωB97M-V in C-PCM": 29.7}, "energy_without_thermal_terms_by_ωB97M-V_kJ_per_mol": -38.4, "centre": "Si6", "centre's_charge": 1.92, "centre's_neighbours": [{"atoms": "Si6–O5", "group": "O(Si), which leaves", "length_ang": 1.65, "bond_order": 0.65, "charge": -1.03, "hydrogen_bonds_accepted": 0}, {"atoms": "Si6–O7", "group": "OH", "length_ang": 1.652, "bond_order": 0.72, "charge": -0.87, "hydrogen_bonds_accepted": 1, "angle_from_the_leaving_atom": 100}, {"atoms": "Si6–O8", "group": "OH", "length_ang": 1.654, "bond_order": 0.72, "charge": -0.89, "hydrogen_bonds_accepted": 1, "angle_from_the_leaving_atom": 98}, {"atoms": "Si6–O9", "group": "OH", "length_ang": 1.657, "bond_order": 0.71, "charge": -0.88, "hydrogen_bonds_accepted": 1, "angle_from_the_leaving_atom": 100}, {"atoms": "Si6–F10", "group": "F", "length_ang": 2.221, "bond_order": 0.21, "charge": -0.65, "hydrogen_bonds_accepted": 1, "angle_from_the_leaving_atom": 179}]}, {"point": "intermediate 1", "what": "an adduct", "molecules": "Si₂H₆O₇F⁻ + F⁻ + NH₄⁺ + H₃O⁺ + 2 H₂O", "free_energy_at_25_C_kJ_per_mol": {"ωB97M-V": 23.3, "PBE0-D3(BJ)": 22.0, "r²SCAN-D4": 11.4, "LC-ωPBE-D3(BJ)": 25.4, "ωB97M-V in C-PCM": 25.9}, "energy_without_thermal_terms_by_ωB97M-V_kJ_per_mol": -70.6, "centre": "Si6", "centre's_charge": 1.91, "centre's_neighbours": [{"atoms": "Si6–O5", "group": "O(Si), which leaves", "length_ang": 1.707, "bond_order": 0.57, "charge": -1.05, "hydrogen_bonds_accepted": 0}, {"atoms": "Si6–O7", "group": "OH", "length_ang": 1.709, "bond_order": 0.62, "charge": -0.85, "hydrogen_bonds_accepted": 2, "angle_from_the_leaving_atom": 90}, {"atoms": "Si6–O8", "group": "OH", "length_ang": 1.688, "bond_order": 0.68, "charge": -0.88, "hydrogen_bonds_accepted": 1, "angle_from_the_leaving_atom": 92}, {"atoms": "Si6–O9", "group": "OH", "length_ang": 1.689, "bond_order": 0.68, "charge": -0.88, "hydrogen_bonds_accepted": 1, "angle_from_the_leaving_atom": 92}, {"atoms": "Si6–F10", "group": "F", "length_ang": 1.748, "bond_order": 0.48, "charge": -0.66, "hydrogen_bonds_accepted": 0, "angle_from_the_leaving_atom": 178}]}, {"point": "saddle 2", "what": "Between the two ends of its descents, H31 moves from O15 to O5 and H32 moves from O14 to O15.", "unstable_mode_per_cm": "532i", "that_mode_mostly_changes": ["O15–H31", "O5–H31"], "free_energy_at_25_C_kJ_per_mol": {"ωB97M-V": 33.5, "PBE0-D3(BJ)": 28.3, "r²SCAN-D4": 17.9, "LC-ωPBE-D3(BJ)": 31.8, "ωB97M-V in C-PCM": 33.4}, "energy_without_thermal_terms_by_ωB97M-V_kJ_per_mol": -44.0, "note": "By ωB97M-V, with the thermal terms, it lies under a neighbouring minimum, and so is no barrier from that side.", "centre": "Si6", "centre's_charge": 1.92, "centre's_neighbours": [{"atoms": "Si6–O5", "group": "OH(Si), which leaves", "length_ang": 1.834, "bond_order": 0.43, "charge": -0.92, "hydrogen_bonds_accepted": 0}, {"atoms": "Si6–O7", "group": "OH", "length_ang": 1.676, "bond_order": 0.69, "charge": -0.89, "hydrogen_bonds_accepted": 1, "angle_from_the_leaving_atom": 87}, {"atoms": "Si6–O8", "group": "OH", "length_ang": 1.67, "bond_order": 0.69, "charge": -0.89, "hydrogen_bonds_accepted": 1, "angle_from_the_leaving_atom": 89}, {"atoms": "Si6–O9", "group": "OH", "length_ang": 1.676, "bond_order": 0.69, "charge": -0.88, "hydrogen_bonds_accepted": 1, "angle_from_the_leaving_atom": 88}, {"atoms": "Si6–F10", "group": "F", "length_ang": 1.712, "bond_order": 0.51, "charge": -0.65, "hydrogen_bonds_accepted": 0, "angle_from_the_leaving_atom": 179}], "other_changing_bonds": [{"atoms": "O5–H31", "length_ang": 1.184, "bond_order": 0.43}, {"atoms": "O14–H32", "length_ang": 1.564, "bond_order": 0.18}, {"atoms": "O15–H31", "length_ang": 1.232, "bond_order": 0.4}, {"atoms": "O15–H32", "length_ang": 1.021, "bond_order": 0.66}]}, {"point": "intermediate 2", "what": "an adduct", "molecules": "Si₂H₇O₇F + F⁻ + NH₄⁺ + 3 H₂O", "free_energy_at_25_C_kJ_per_mol": {"ωB97M-V": 34.7, "PBE0-D3(BJ)": 32.4, "r²SCAN-D4": 23.7, "LC-ωPBE-D3(BJ)": 35.2, "ωB97M-V in C-PCM": 32.3}, "energy_without_thermal_terms_by_ωB97M-V_kJ_per_mol": -47.6, "centre": "Si6", "centre's_charge": 1.93, "centre's_neighbours": [{"atoms": "Si6–O5", "group": "OH(Si), which leaves", "length_ang": 1.882, "bond_order": 0.39, "charge": -0.87, "hydrogen_bonds_accepted": 0}, {"atoms": "Si6–O7", "group": "OH", "length_ang": 1.67, "bond_order": 0.69, "charge": -0.89, "hydrogen_bonds_accepted": 1, "angle_from_the_leaving_atom": 86}, {"atoms": "Si6–O8", "group": "OH", "length_ang": 1.664, "bond_order": 0.7, "charge": -0.89, "hydrogen_bonds_accepted": 1, "angle_from_the_leaving_atom": 87}, {"atoms": "Si6–O9", "group": "OH", "length_ang": 1.67, "bond_order": 0.69, "charge": -0.88, "hydrogen_bonds_accepted": 1, "angle_from_the_leaving_atom": 87}, {"atoms": "Si6–F10", "group": "F", "length_ang": 1.698, "bond_order": 0.53, "charge": -0.64, "hydrogen_bonds_accepted": 0, "angle_from_the_leaving_atom": 179}]}, {"point": "saddle 3", "what": "Between the two ends of its descents, Si6–O5 breaks.", "unstable_mode_per_cm": "126i", "that_mode_mostly_changes": ["O5–Si6"], "free_energy_at_25_C_kJ_per_mol": {"ωB97M-V": 35.3, "PBE0-D3(BJ)": 38.2, "r²SCAN-D4": 28.1, "LC-ωPBE-D3(BJ)": 43.4, "ωB97M-V in C-PCM": 36.1}, "energy_without_thermal_terms_by_ωB97M-V_kJ_per_mol": -49.7, "centre": "Si6", "centre's_charge": 1.95, "centre's_neighbours": [{"atoms": "Si6–O5", "group": "OH(Si), which leaves", "length_ang": 2.231, "bond_order": 0.22, "charge": -0.88, "hydrogen_bonds_accepted": 0}, {"atoms": "Si6–O7", "group": "OH", "length_ang": 1.655, "bond_order": 0.7, "charge": -0.88, "hydrogen_bonds_accepted": 1, "angle_from_the_leaving_atom": 81}, {"atoms": "Si6–O8", "group": "OH", "length_ang": 1.659, "bond_order": 0.7, "charge": -0.88, "hydrogen_bonds_accepted": 1, "angle_from_the_leaving_atom": 81}, {"atoms": "Si6–O9", "group": "OH", "length_ang": 1.622, "bond_order": 0.8, "charge": -0.92, "hydrogen_bonds_accepted": 0, "angle_from_the_leaving_atom": 86}, {"atoms": "Si6–F10", "group": "F", "length_ang": 1.655, "bond_order": 0.56, "charge": -0.62, "hydrogen_bonds_accepted": 0, "angle_from_the_leaving_atom": 177}]}, {"point": "the products' complex", "molecules": "SiH₄O₄ + SiH₃O₃F + F⁻ + NH₄⁺ + 3 H₂O", "free_energy_at_25_C_kJ_per_mol": {"ωB97M-V": 5.3, "PBE0-D3(BJ)": -4.5, "r²SCAN-D4": -7.8, "LC-ωPBE-D3(BJ)": 10.3, "ωB97M-V in C-PCM": 1.7}, "energy_without_thermal_terms_by_ωB97M-V_kJ_per_mol": -78.2, "centre": "Si6", "centre's_charge": 1.99, "centre's_neighbours": [{"atoms": "Si6–O5", "group": "OH(Si), which leaves", "length_ang": 3.598, "bond_order": 0, "charge": -0.91, "hydrogen_bonds_accepted": 1}, {"atoms": "Si6–O7", "group": "OH", "length_ang": 1.616, "bond_order": 0.8, "charge": -0.96, "hydrogen_bonds_accepted": 0}, {"atoms": "Si6–O8", "group": "OH", "length_ang": 1.629, "bond_order": 0.76, "charge": -0.93, "hydrogen_bonds_accepted": 1}, {"atoms": "Si6–O9", "group": "OH", "length_ang": 1.625, "bond_order": 0.77, "charge": -0.94, "hydrogen_bonds_accepted": 0}, {"atoms": "Si6–F10", "group": "F", "length_ang": 1.61, "bond_order": 0.61, "charge": -0.59, "hydrogen_bonds_accepted": 0}]}], "barrier": {"at_25_C_kJ_per_mol": {"ωB97M-V": 36.7, "PBE0-D3(BJ)": 47.6, "r²SCAN-D4": 45.0, "LC-ωPBE-D3(BJ)": 43.4, "ωB97M-V in C-PCM": 39.7}, "range_over_the_methods_kJ_per_mol": 10.9, "that_range_as_percent_of_ωB97M-V's_barrier": 30, "by_ωB97M-V_it_runs": "from the reactants' complex to saddle 3", "its_parts_by_ωB97M-V_kJ_per_mol": {"energy_in_a_vacuum": 28.2, "the_continuum": -6.2, "zero_point_energy": 10.9, "thermal_enthalpy": -3.4, "minus_T_times_entropy": 7.1}, "the_same_rise_by_the_structures'_B3LYP-D4_kJ_per_mol": 56.9}, "rates": [{"celsius": 25, "barrier_by_ωB97M-V_kJ_per_mol": 36.7, "log10_of_the_rate_per_second_with_1_mol_per_L_of_etchant_with_its_parts_together": {"ωB97M-V": 6.4, "PBE0-D3(BJ)": 4.5, "r²SCAN-D4": 4.9, "LC-ωPBE-D3(BJ)": 5.2, "ωB97M-V in C-PCM": 5.8}}, {"celsius": 80, "barrier_by_ωB97M-V_kJ_per_mol": 47.9, "log10_of_the_rate_per_second_with_1_mol_per_L_of_etchant_with_its_parts_together": {"ωB97M-V": 5.8, "PBE0-D3(BJ)": 5.3, "r²SCAN-D4": 6.2, "LC-ωPBE-D3(BJ)": 4.6, "ωB97M-V in C-PCM": 5.7}}], "another_path": {"mechanism": "associative: the centre takes a new group, and the bond breaks afterwards", "points": ["the reactants' complex", "saddle 1", "intermediate 1", {"point": "saddle 4", "what": "Between the two ends of its descents, Si6–O5 breaks and H31 moves from F11 to O5.", "unstable_mode_per_cm": "127i", "that_mode_mostly_changes": ["O5–Si6"], "free_energy_at_25_C_kJ_per_mol": {"ωB97M-V": 39.0, "PBE0-D3(BJ)": 41.3, "r²SCAN-D4": 32.7, "LC-ωPBE-D3(BJ)": 46.9, "ωB97M-V in C-PCM": 35.2}, "energy_without_thermal_terms_by_ωB97M-V_kJ_per_mol": -41.5, "centre": "Si6", "centre's_charge": 1.96, "centre's_neighbours": [{"atoms": "Si6–O5", "group": "OH(Si), which leaves", "length_ang": 2.265, "bond_order": 0.2, "charge": -0.9, "hydrogen_bonds_accepted": 0}, {"atoms": "Si6–O7", "group": "OH", "length_ang": 1.653, "bond_order": 0.71, "charge": -0.89, "hydrogen_bonds_accepted": 1, "angle_from_the_leaving_atom": 81}, {"atoms": "Si6–O8", "group": "OH", "length_ang": 1.654, "bond_order": 0.71, "charge": -0.89, "hydrogen_bonds_accepted": 1, "angle_from_the_leaving_atom": 80}, {"atoms": "Si6–O9", "group": "OH", "length_ang": 1.623, "bond_order": 0.8, "charge": -0.92, "hydrogen_bonds_accepted": 0, "angle_from_the_leaving_atom": 85}, {"atoms": "Si6–F10", "group": "F", "length_ang": 1.652, "bond_order": 0.56, "charge": -0.62, "hydrogen_bonds_accepted": 0, "angle_from_the_leaving_atom": 177}], "other_changing_bonds": [{"atoms": "O5–H31", "length_ang": 1.031, "bond_order": 0.63}, {"atoms": "F11–H31", "length_ang": 1.436, "bond_order": 0.19}]}, "the products' complex"], "barrier_at_25_C_kJ_per_mol": {"ωB97M-V": 40.3, "PBE0-D3(BJ)": 50.7, "r²SCAN-D4": 45.0, "LC-ωPBE-D3(BJ)": 46.9, "ωB97M-V in C-PCM": 38.8}}, "net_reaction": {"about": "That bond's reaction with the neutral reagent, between separate molecules in the continuum with no explicit water, each at 1 mol/L but for water, which is pure. Against eight measured equilibria, ωB97M-V's net reactions are 28 kJ/mol (109%) too favourable for the four in which HF replaces a borate's OH, and 6 (47%) off on average for the rest. Against the NBS tables (Wagman et al., J. Phys. Chem. Ref. Data 11, Suppl. 2, 1982), ωB97M-V in SMD hydrates a lone HF 14 kJ/mol (43%) too weakly, and a water 4 kJ/mol (16%) too strongly, which by itself makes the side with HF too high.", "smiles": "F + O[Si](O)(O)O[Si](O)(O)O >> O[Si](O)(O)F + O[Si](O)(O)O", "free_energy_at_25_C_kJ_per_mol": {"ωB97M-V": -34.1, "PBE0-D3(BJ)": -32.7, "r²SCAN-D4": -37.0, "LC-ωPBE-D3(BJ)": -31.2, "CCSD(T)": -33.4, "ωB97M-V in C-PCM": -30.8}, "energy_without_thermal_terms_by_ωB97M-V_kJ_per_mol": -21.6}, "starts_in_the_search": 10745, "series": ["Si–OSi(OH)₃, with OH or F on the centre, in which what changes is the number of F groups on the centre", "Si(OH)–OSi(OH)₃, with OH or OSi(OH)₃ on the centre, in which what changes is the number of OSi(OH)₃ groups on the centre", "Si(OH)₃ bound to another Si through O, in which what changes is the group that leaves", "Si(OH)₃ bound to a glass's dopant through O, in which what changes is the group that leaves", "Si–OSi(OH)₃, with OH or CH₃ on the centre, in which what changes is the number of CH₃ groups on the centre", "M(OH)₃–OM(OH)₃, in which what changes is the element M", "M(OH)₃–OSi(OH)₃, in which what changes is the element M", "Si(OH)₃–OSi(OH)₃ with each etchant"], "structures_ang": {"the separate cluster": ["O -1.557 0.473 2.389", "Si -0.546 -0.387 1.442", "O -1.241 -1.705 0.764", "O 0.661 -0.760 2.476", "O -0.027 0.503 0.187", "Si 0.542 0.548 -1.333", "O -0.601 0.223 -2.450", "O 1.672 -0.627 -1.416", "O 1.112 2.045 -1.658", "H -2.380 0.815 2.008", "H -1.608 -2.391 1.341", "H 1.400 -1.299 2.157", "H -1.300 0.872 -2.620", "H 2.145 -0.771 -2.250", "H 1.728 2.463 -1.038"], "the reactants' complex": ["O -0.072 1.347 -2.345", "Si 1.367 0.826 -1.790", "O 1.697 -0.662 -2.367", "O 2.593 1.815 -2.245", "O 1.347 0.865 -0.164", "Si 1.717 0.241 1.285", "O 2.288 -1.280 1.172", "O 2.880 1.216 1.888", "O 0.400 0.320 2.260", "F -1.156 -1.834 2.060", "F 0.356 -3.121 0.927", "N -2.281 -0.841 -0.346", "O -0.212 -2.409 -1.614", "O -1.965 1.976 -0.558", "O -1.154 2.594 1.934", "H -0.758 1.652 -1.695", "H 1.026 -1.365 -2.165", "H 2.758 1.946 -3.191", "H 1.655 -2.025 1.049", "H 3.212 1.046 2.782", "H -0.227 -0.443 2.265", "H -2.042 -1.125 0.621", "H -2.205 0.196 -0.442", "H -0.427 -2.518 1.514", "H -3.237 -1.137 -0.565", "H -1.613 -1.321 -0.983", "H 0.030 -2.796 -0.741", "H -0.441 -3.158 -2.185", "H -2.711 2.537 -0.822", "H -1.680 2.290 0.343", "H -0.558 3.357 1.995", "H -0.586 1.811 2.124"], "saddle 1": ["O -1.409 -2.616 0.250", "Si -1.320 -1.334 -0.794", "O -1.159 -1.853 -2.329", "O -2.694 -0.462 -0.710", "O -0.047 -0.495 -0.264", "Si 1.159 0.606 -0.503", "O 2.158 -0.271 -1.484", "O 1.594 0.804 1.080", "O 0.281 1.832 -1.190", "F 2.760 2.119 -0.785", "F 5.083 1.971 -0.436", "N -0.895 0.952 2.516", "O -2.128 2.047 0.132", "O 1.393 -2.537 -2.846", "O -1.687 -1.738 2.881", "H -2.004 -3.348 0.031", "H -0.262 -2.206 -2.578", "H -2.612 0.481 -0.416", "H 2.949 0.199 -1.787", "H 2.282 1.472 1.221", "H 0.814 2.614 -1.404", "H 4.087 2.031 -0.585", "H -1.470 1.414 1.786", "H -1.238 -0.025 2.677", "H 0.086 0.919 2.178", "H -0.947 1.487 3.388", "H -1.311 2.185 -0.401", "H -2.693 2.819 -0.023", "H 1.699 -3.322 -2.366", "H 1.775 -1.770 -2.359", "H -2.617 -1.841 3.137", "H -1.626 -2.135 1.983"], "intermediate 1": ["O 0.357 -1.447 -2.623", "Si 0.334 0.069 -1.983", "O 1.828 0.733 -1.948", "O -0.470 1.030 -3.054", "O -0.287 0.028 -0.504", "Si -1.650 0.073 0.523", "O -0.609 0.167 1.875", "O -2.158 -1.446 -0.012", "O -2.178 1.522 -0.165", "F -3.013 0.115 1.617", "F 2.949 0.618 0.406", "N 1.591 -1.600 1.329", "O -0.060 -3.108 -0.502", "O 1.291 1.955 1.502", "O -0.130 3.366 -0.163", "H -0.905 -2.639 -0.281", "H 2.313 0.689 -1.083", "H -1.314 0.704 -3.397", "H -1.069 0.206 2.727", "H -2.957 -1.770 0.430", "H -2.988 1.871 0.236", "H 2.068 1.388 1.005", "H 2.231 -0.904 0.892", "H 2.089 -2.135 2.046", "H 1.185 -2.245 0.624", "H 0.809 -1.067 1.752", "H -0.269 -4.053 -0.534", "H 0.261 -2.175 -1.964", "H 0.580 1.282 1.742", "H 0.836 2.562 0.822", "H 0.243 3.455 -1.053", "H -0.905 2.756 -0.260"], "saddle 2": ["O 0.246 -2.139 -1.646", "Si 0.607 -0.540 -1.655", "O 2.190 -0.363 -1.362", "O 0.228 0.148 -3.078", "O -0.255 0.205 -0.437", "Si -2.008 0.093 0.094", "O -1.426 -0.287 1.619", "O -2.229 -1.113 -1.039", "O -2.174 1.698 -0.358", "F -3.635 0.005 0.620", "F 2.905 -1.326 0.876", "N 0.583 -2.296 1.673", "O -1.077 2.469 -2.753", "O 2.837 0.929 2.096", "O 0.847 1.957 0.807", "H -0.715 -2.277 -1.538", "H 2.534 -0.755 -0.499", "H -0.222 1.036 -3.036", "H -2.117 -0.419 2.285", "H -3.125 -1.478 -1.073", "H -3.054 2.067 -0.192", "H 2.907 0.020 1.678", "H 0.274 -2.990 0.985", "H -0.123 -1.529 1.716", "H 1.533 -1.918 1.384", "H 0.652 -2.749 2.589", "H -0.482 3.221 -2.612", "H -1.478 2.285 -1.869", "H 2.628 0.775 3.030", "H 1.203 2.629 0.203", "H 0.309 1.061 0.157", "H 1.637 1.582 1.333"], "intermediate 2": ["O 0.227 -2.139 -1.698", "Si 0.597 -0.547 -1.695", "O 2.169 -0.362 -1.380", "O 0.202 0.170 -3.094", "O -0.282 0.180 -0.453", "Si -2.089 0.067 0.058", "O -1.510 -0.355 1.566", "O -2.252 -1.092 -1.125", "O -2.202 1.682 -0.352", "F -3.714 -0.031 0.540", "F 2.894 -1.355 0.821", "N 0.606 -2.244 1.787", "O -1.046 2.504 -2.715", "O 2.984 0.910 2.065", "O 0.853 1.961 0.874", "H -0.735 -2.281 -1.609", "H 2.516 -0.771 -0.521", "H -0.231 1.068 -3.032", "H -2.198 -0.504 2.232", "H -3.143 -1.459 -1.220", "H -3.074 2.073 -0.193", "H 2.996 0.005 1.641", "H 0.308 -3.053 1.232", "H -0.131 -1.508 1.732", "H 1.535 -1.886 1.416", "H 0.715 -2.541 2.762", "H -0.431 3.234 -2.545", "H -1.467 2.310 -1.843", "H 2.849 0.754 3.011", "H 1.166 2.678 0.301", "H 0.226 0.930 0.096", "H 1.665 1.605 1.342"], "saddle 3": ["O -0.037 1.835 -2.175", "Si -0.269 0.239 -1.950", "O -1.707 -0.131 -2.624", "O 0.998 -0.562 -2.589", "O -0.384 -0.161 -0.339", "Si -2.037 -0.984 0.913", "O -2.454 -1.663 -0.538", "O -2.341 0.636 1.101", "O -0.865 -1.673 1.798", "F -3.315 -1.543 1.804", "F 1.629 0.825 0.900", "N -0.305 2.545 1.651", "O 1.808 -1.750 1.244", "O 2.294 2.542 -0.994", "O 1.766 -2.783 -1.302", "H 0.836 2.184 -1.853", "H -2.219 -0.756 -2.064", "H 1.267 -1.419 -2.156", "H -3.272 -2.183 -0.527", "H -3.129 0.829 1.634", "H 0.088 -1.700 1.540", "H 2.183 1.893 -0.254", "H -0.321 2.865 2.624", "H -0.327 3.358 1.027", "H -1.129 1.934 1.463", "H 0.557 1.975 1.463", "H 2.378 -2.073 1.958", "H 1.938 -0.767 1.195", "H 3.084 2.253 -1.474", "H 1.810 -2.481 -0.362", "H 0.392 0.184 0.199", "H 1.081 -3.469 -1.315"], "the products' complex": ["O -1.241 -1.340 -2.632", "Si 0.097 -0.460 -2.330", "O 1.043 -0.372 -3.653", "O 1.031 -1.177 -1.184", "O -0.282 1.071 -1.870", "Si 2.327 1.993 0.429", "O 1.504 2.622 1.669", "O 2.428 0.370 0.535", "O 1.851 2.490 -1.043", "F 3.817 2.583 0.591", "F -0.663 1.481 2.292", "N 0.645 -0.819 2.539", "O -2.007 1.204 0.149", "O -2.689 -1.378 -0.323", "O -0.422 -2.597 0.580", "H -1.893 -1.427 -1.892", "H 0.768 0.184 -4.397", "H 0.564 -1.784 -0.546", "H 0.622 2.202 1.933", "H 1.993 -0.201 -0.151", "H 1.037 2.068 -1.418", "H -2.598 -0.426 -0.058", "H 0.800 -1.152 3.495", "H 0.209 -1.565 1.962", "H 1.540 -0.559 2.098", "H 0.036 0.044 2.534", "H -1.505 1.343 1.012", "H -2.672 1.908 0.102", "H -3.621 -1.615 -0.205", "H -0.952 1.181 -1.132", "H -0.431 -3.566 0.567", "H -1.337 -2.305 0.342"], "saddle 4": ["O -0.674 1.412 -2.169", "Si -0.243 -0.120 -1.750", "O -1.318 -1.238 -2.269", "O 1.215 -0.432 -2.387", "O -0.243 -0.115 -0.110", "Si -1.874 -0.693 1.352", "O -2.770 -0.630 -0.036", "O -1.406 0.762 1.984", "O -0.971 -2.011 1.638", "F -3.095 -1.040 2.410", "F 1.923 0.225 1.017", "N -0.626 2.927 0.291", "O 1.662 -2.341 0.978", "O 2.133 2.811 0.847", "O 2.250 -2.782 -1.653", "H -0.741 1.663 -3.102", "H -2.096 -1.274 -1.673", "H 1.621 -1.321 -2.181", "H -3.717 -0.806 0.075", "H -1.863 1.019 2.800", "H -0.043 -2.112 1.312", "H 2.135 1.817 0.911", "H 0.403 3.018 0.463", "H -1.095 3.825 0.443", "H -0.999 2.206 0.941", "H -0.772 2.603 -0.681", "H 2.137 -2.816 1.677", "H 1.913 -1.379 1.070", "H 2.708 3.021 0.096", "H 2.061 -2.740 -0.682", "H 0.651 0.070 0.370", "H 1.731 -3.532 -1.982"]}, "run_times": ["search by a learned potential (OrbMol-v2) plus a model of solvation (32 atoms): 756 s on 32 vCPUs (Intel Xeon).", "convergence of saddles, with the descents to their ends, by B3LYP-D4 in C-PCM water, in PySCF, 4 runs (32 atoms): 957 to 2,961 s each on 16 vCPUs (AMD EPYC).", "relaxation of the lowest candidates by B3LYP-D4 in C-PCM water, in PySCF, 4 runs (32 atoms): 385 to 679 s each on 16 vCPUs (AMD EPYC, Intel Xeon).", "vibrations by B3LYP-D4 in C-PCM water, in PySCF, 8 runs (32 atoms): 810 to 1,460 s each on 32 vCPUs (AMD EPYC, Intel Xeon).", "search by a learned potential (OrbMol-v2) plus a model of solvation, 2 runs (15 to 17 atoms): 152 to 483 s each on 16 vCPUs (AMD EPYC).", "relaxation of the lowest candidates by B3LYP-D4 in C-PCM water, in PySCF (15 atoms): 308 s on 8 vCPUs (Intel Xeon).", "vibrations by B3LYP-D4 in C-PCM water, in PySCF, 2 runs (15 to 17 atoms): 161 to 172 s each on 16 vCPUs (AMD EPYC).", "relaxation of the lowest candidates by B3LYP-D4 in C-PCM water, in PySCF, 4 runs (2 to 17 atoms): 12 to 150 s each on 4 vCPUs (AMD EPYC).", "search by a learned potential (OrbMol-v2) plus a model of solvation, 3 runs (2 to 9 atoms): 11 to 208 s each on 4 vCPUs (AMD EPYC).", "vibrations by B3LYP-D4 in C-PCM water, in PySCF, 3 runs (2 to 9 atoms): 7 to 67 s each on 4 vCPUs (AMD EPYC).", "def2-TZVPD single points in PySCF, in four functionals in SMD water, and in ωB97M-V also in C-PCM and a vacuum, 8 runs (32 atoms): 778 to 1,154 s each on 8 vCPUs (AMD EPYC, Intel Xeon).", "def2-TZVPD single points in PySCF, in four functionals in SMD water, and in ωB97M-V also in C-PCM and a vacuum, 5 runs (2 to 17 atoms): 11 to 320 s each on 4 vCPUs (AMD EPYC, Intel Xeon)."]}